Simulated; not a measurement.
{"formula": "La3GaSb", "space_group": "P2_1/m", "property": "plasma frequency and Fermi velocity", "method": {"name": "r²SCAN+rVV10", "program": "The DFT code and BoltzTraP2 26.3.1", "known_error": "In our tests on 28 metals, its plasma frequencies missed the measured ones by 13% in the median and were mostly too high, most of all in the magnets Fe and FeSn, at 1.7 and 2.6 times the measured."}, "notes": ["BoltzTraP2 interpolated the bands from 492 irreducible k-points. The sums over the Fermi surface are at 300 K, without spin–orbit coupling. The plasma frequency is Drude's, unscreened. All electrons are taken to have one mean free path λ, which isn't calculated. Correlations that make electrons heavier are left out.", "These are the figures of the magnetic order that is given, and can change much with that order.", "The remaining notes are on the crystal's structure and ground state.", "r²SCAN+rVV10 can give a metal moments that are too large, or that the real one lacks, and can choose the wrong order."], "values": {"plasma_frequency_eV": 1.91, "rms_fermi_velocity_1e5_m_per_s": 3.23, "resistivity_times_mean_free_path_1e-16_ohm_m2": 45.4, "lowest_plasma_frequency_eV": 1.32, "highest_plasma_frequency_eV": 2.53, "resistivity_times_mean_free_path_along_best_axis_1e-16_ohm_m2": 26.0, "resistivity_times_mean_free_path_along_worst_axis_1e-16_ohm_m2": 87.6, "spin_polarisation_of_current_percent": 42}, "structure": {"cell": {"a": 8.528, "b": 4.297, "c": 8.992, "beta": 104.55}, "sites": [["La", "2e", 0.1044, 0.25, 0.239], ["La", "2e", 0.297, 0.25, 0.9414], ["La", "2e", 0.6656, 0.25, 0.4138], ["Ga", "2e", 0.0542, 0.25, 0.5868], ["Sb", "2e", 0.6033, 0.25, 0.7716]], "relaxed_in": "r²SCAN+rVV10", "starting_structure": "a calculated one from the Alexandria database"}, "ground_state": {"method": "r²SCAN+rVV10", "program": "dft", "energy_above_hull_meV_per_atom": 25, "magnetic_order": "ferromagnetic"}, "notes_on_the_results": {"notes": ["The plasma frequency is 2.53 eV along b, 1.67 at 2° from a and 1.32 at 2° from the normal to the ab plane, with a root mean square of 1.91.", "The resistivity times λ is 26.0 × 10⁻¹⁶ Ω m² along b, 61.5 at 2° from a and 87.6 at 2° from the normal to the ab plane, with a harmonic mean of 45.4.", "The mean plasma frequency is 1.61 eV for the majority spin and 1.02 eV for the minority spin, which add in squares. In these sums the two spins have 0.26 and 0.16 states per eV and atom, with root-mean-square velocities of 3.46 and 2.81 × 10⁵ m/s. With one relaxation time, the current's spin polarisation is 42%, in favour of the majority spin."]}, "run_times": {"this_property": ["r²SCAN+rVV10 single point with band energies, 5 runs (10 atoms, 288 k-points, spin-polarised): from 27 s (bands at 77 k-points) to 91 s (bands at 492 k-points) on 16 vCPUs (AMD EPYC), summing to 5.5 min.", "BoltzTraP2, band interpolation and Boltzmann transport, 3 runs (10 atoms): from 4 s (13 bands, 77 irreducible k-points) to 5 s (14 bands, 492 irreducible k-points) on 4 vCPUs (Intel Xeon), summing to 13 s.", "Together these used 89 vCPU-minutes."]}}